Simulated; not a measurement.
{"formula": "Y2MgSn2", "space_group": "Immm", "property": "optical response and colour of a metal", "method": {"name": "r²SCAN", "program": "dft", "known_error": "In our tests on 21 metals, its reflectance near 633 nm missed the measured one by 4 percentage points in the median, but by 19 to 28 in copper, TiN and AuAl₂, and in an earlier test by 38 in VN."}, "notes": ["The spectrum is that of independent particles, without local fields or spin–orbit coupling. The free electrons' damping isn't calculated, but taken as 0.1 eV. The transitions between bands are smeared by 0.1 eV, and their lifetimes, which would smooth peaks and dips, are left out.", "A reflectance is a flat surface's at normal incidence, and the colour is that of its mirror reflection in daylight. They and ε are means over polarisations. The film is free-standing and has that mean ε, and the sunlight is AM1.5G. The sphere is far smaller than the wavelength, and a value for a range is a mean over photon energy. The dip is the lowest clear local minimum from 390 to 750 nm, and its place is only rough.", "These are the figures of the magnetic order that is given, and can change much with that order. The plasma energy and colour can be far off if the moments are false.", "The lowest plasmon is taken as the first energy at which ε₁ rises through zero with an ε₂ under 2, or under 5 if that zero is sharp. The strongest peak of energy loss can lie far higher. Over 8 eV ε₁ often grazes zero, so the plasmon can be many eV wide, and another zero could have counted. Its energy hasn't been tested against measurement."], "caution": "The crystal's structure or ground state is in some doubt; see the notes after the results.", "structure": {"cell": {"a": 4.542, "b": 6.47, "c": 9.041}, "sites": [["Y", "4i", 0, 0, 0.2992], ["Mg", "2b", 0, 0.5, 0.5], ["Sn", "4g", 0, 0.2723, 0]], "relaxed_in": "r²SCAN", "starting_structure": "a calculated one from the Alexandria database"}, "values": {"unscreened_plasma_energy_of_free_electrons_eV": 3.73, "least_unscreened_plasma_energy_over_polarisations_eV": 2.44, "polarisation_of_plasmon_and_onset": "along b", "lowest_plasmon_eV": 13.17, "interband_onset_eV": null, "reflectance_percent": {"450 nm": 45, "550 nm": 47, "633 nm": 48, "650 nm": 48}, "permittivity_at_633_nm": {"ε1": 5.3, "ε2": 17}, "dip_in_reflectance": {"wavelength_nm": 460, "reflectance_percent": 45}, "interband_ε2": {"0.5 eV": 22, "0.75 eV": 16, "1 eV": 15, "1.25 eV": 14, "1.5 eV": 16, "2 eV": 17, "3 eV": 13, "5 eV": 8.1}, "colour_CIELAB": {"L*": 74, "a*": 1, "b*": 3, "C*": 3}, "sunlight_absorbed_by_an_opaque_piece_percent": 51, "daylight_through_a_10_nm_film_percent": 28, "width_of_hyperbolic_range_eV": 0.0, "absorption_of_a_small_sphere_in_water_um2_per_um3": {"400 to 700 nm": 14, "700 to 1350 nm": 5.3}, "mean_interband_ε2_from_800_to_2500_nm": 16}, "ground_state": {"method": "r²SCAN", "program": "dft", "energy_above_hull_meV_per_atom": 82, "magnetic_order": "ferromagnetic"}, "notes_on_the_results": {"notes": ["The free electrons' plasma energy is 3.73 eV (2.4 along a, 5.3 along b and 2.8 along c). The plasmon is given for light polarised along b, where the crystal conducts best. With the transitions between bands, the lowest plasmon lies at 13.17 eV, where that polarisation's ε₁ rises through zero and ε₂, with the free electrons' part, is 0.17.", "Up to 8 eV, the mean ε₂ of the transitions between bands has a local peak of 17 at 1.7 eV. For light polarised along b, the ε₂ of the transitions between bands is already over 1 at 0.3 eV, the lowest energy that is looked at, so no onset is given. A clear window, in which it stays under 1 just above the plasmon, is looked for only where the plasmon lies under 5 eV.", "At 633 nm, by axis, ε is 6.4 + 18i along a, −1.9 + 17i along b and 11 + 16i along c. Depending on the polarisation, it reflects 48% along a, 53% along b and 44% along c, a contrast of 9 points.", "The absorption of a small sphere of it in water has no strong, clear peak between 0.5 and 5 eV, but rises to 67 μm² per μm³ by 5 eV. The sphere's plasmon needs ε₁ near −3.5 and a small ε₂.", "From 0.54 eV to 3.88 eV, ε₁ is negative for one polarisation and positive for another. But to count as hyperbolic it has to be larger in size than ε₂ in both, and no such range is 0.05 eV wide. Within that stretch it comes nearest at 0.85 eV, where ε is 14 + 14i along a, −26 + 26i along b and 3.9 + 11i along c.", "The remaining notes are on the crystal's structure and ground state.", "Another structure of this formula, one built by analogy with a form of Y₂MgGe₂, in space group P4/mbm, lies 68 meV per atom below the crystal.", "DFT often gives a metal weak moments that the real one lacks, so this one's may not be real."]}, "run_times": {"this_property": ["r²SCAN single point with independent-particle optics (5 atoms, 768 k-points, 384-point k-mesh for the optics, 78 bands, k·p interpolation between the k-points, spin-polarised): 2.6 min on 4 vCPUs (Intel Xeon)."]}}